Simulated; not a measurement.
{"formula": "CeZnGeH", "space_group": "P3m1", "property": "magnetic ground state among collinear orders", "method": {"name": "r²SCAN", "program": "dft", "known_error": "On compounds of Ce, Yb and the actinides in our tests, it told rightly whether a magnet has a net moment or is an antiferromagnet in 29 of 41, and gave moments to 30 of 43 that have no magnetic order. Its competing phases and elements may have used any of our builds. Put on one zero, their energies agreed within 0.13 meV per atom in nine of ten, but about one magnetic run in fifty ended in another state."}, "notes": ["The moments are spins alone, and a site's is that within a sphere whose radius is about 0.4 of its atom's shortest bond.", "r²SCAN leaves the 4f electron of trivalent Ce at the Fermi level, which can make an insulator a metal. A partly filled 4f shell has several states in r²SCAN, and a calculation can end in one that is up to 0.1 eV per atom above the lowest.", "Beside the open 4f shell of trivalent Ce, Eu or Yb, the gap in r²SCAN usually opens at the 4f levels, and was 4 to 8 times too narrow in our tests on five oxides.", "The moment on Ce is the spin alone, without the orbital moment, which opposes the spin and is usually larger."], "caution": "Some of these results are doubtful; see the notes after them.", "structure": {"cell": {"a": 4.226, "c": 4.392}, "sites": [["Ce", "1a", 0, 0, 0], ["Zn", "1b", "1/3", "2/3", 0.4713], ["Ge", "1c", "2/3", "1/3", 0.5389], ["H", "1b", "1/3", "2/3", 0.0585]], "relaxed_in": "r²SCAN", "starting_structure": "a calculated one, made by putting other elements into a structure from the Materials Project or the Crystallography Open Database and relaxing it with the learned potential PET-OMat"}, "values": {"magnetic_order": "antiferromagnetic", "kind_of_order_is_decided_in_this_method": true, "net_moment_μB_per_formula_unit": 0.0, "site_moments_μB": {"Ce": [0.95, -0.95]}}, "ground_state": {"method": "r²SCAN", "program": "dft", "energy_above_hull_meV_per_atom": 0}, "notes_on_the_results": {"notes": ["By their coarse meshes of k-points, the list's energies can be several meV off.", "Spins are opposed in 2/3 of the Ce–Ce pairs at 4.23 Å and in none at 4.39 Å. The spins form (110) layers 2.1 Å apart, two up and two down.", "This is the lowest state found from eight collinear starts. The list's distances and energies, per Ce, are from rougher runs with fewer k-points, on the structure relaxed from parallel spins. With the full k-points, and relaxed only where that promised a gain, this state lies 1.5 meV per Ce below parallel spins. Relaxing this order promised next to no gain, so its structure is the one to which the parallel start relaxed. The list leaves out further states, from +5.0 up. In the list, the state at +4.3 is a metal."]}}